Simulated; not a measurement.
{"formula": "SrMgCu2", "space_group": "Pmmn", "property": "relaxed structure and formation energy", "method": {"name": "r²SCAN", "program": "dft", "known_error": "On alloys and other crystals with few anions or none in our tests, it missed measured formation enthalpies by 0.05 eV per atom and volumes by 1.5% on average. Its competing phases and elements may have used any of our builds. Put on one zero, their energies agreed within 0.13 meV per atom in nine of ten, but about one magnetic run in fifty ended in another state."}, "notes": ["A learned potential took the relaxation's first steps, and DFT finished it. No distortion of lower symmetry was looked for, except any that an order of spins or orbitals brings, so the crystal may be unstable against one.", "The hull is built from a list of measured and predicted phases of these elements, in the same method. Most of those were relaxed by a learned potential and then loosely by DFT, which in a few left the potential's cell as it was.", "In our tests the cohesive energies of 22 transition metals missed by 0.4 eV per atom on average, and a compound carries its elements' errors in proportion.", "The states at the Fermi level are averaged over about 0.1 eV.", "The formation energy is relative to fcc Sr (ferromagnetic in r²SCAN, unlike the real metal; the moments lower that metal by about 8 meV per Sr atom), hcp Mg and fcc Cu."], "caution": "Some of these results are doubtful; see the notes after them.", "structure": {"origin_choice": 2, "cell": {"a": 4.47, "b": 7.016, "c": 5.854}, "sites": [["Sr", "2a", 0.25, 0.25, 0.1324], ["Mg", "2b", 0.25, 0.75, 0.36], ["Cu", "4e", 0.25, 0.0606, 0.6041]], "relaxed_in": "r²SCAN", "before_relaxation": {"source": "a calculated one from the Alexandria database", "space_group": "Pmmn", "origin_choice": 2, "cell": {"a": 4.488, "b": 7.088, "c": 5.851}, "sites": [["Sr", "2a", 0.25, 0.25, 0.1354], ["Mg", "2b", 0.25, 0.75, 0.3533], ["Cu", "4e", 0.25, 0.0582, 0.6089]]}}, "values": {"formation_energy_eV_per_atom": -0.032, "energy_above_hull_meV_per_atom": 72, "cohesive_energy_eV_per_atom": 2.86, "band_gap_eV": 0.0, "states_at_fermi_level_per_eV_per_atom": 0.46, "unenhanced_sommerfeld_coefficient_mJ_per_K2_per_mol_of_atoms": 1.07, "density_g_per_cm3": 4.32, "volume_Å3_per_atom": 22.95, "magnetic_order": "none", "dimensions_of_bonding": 3, "is_polar": false, "nearest_neighbours_Å": {"Mg–Cu": 2.61, "Sr–Cu": 3.06}, "neighbours": {"Sr": "8 Cu (2 at 3.06, 2 at 3.37 and 4 at 3.48 Å) and 6 Mg (2 at 3.65, 2 at 3.72 and 2 at 3.75 Å)", "Mg": "6 Cu at 2.61 Å and 6 Sr (2 at 3.65, 2 at 3.72 and 2 at 3.75 Å) [distorted icosahedron]", "Cu": "3 Mg at 2.61 Å, 3 Cu (1 at 2.66 and 2 at 2.68 Å) and 4 Sr (1 at 3.06, 1 at 3.37 and 2 at 3.48 Å)"}, "lowest_mixture_of_other_formulas": [{"formula": "MgCu2", "space_group": "Fd-3m", "share_of_atoms": 0.45, "formation_energy_eV_per_atom": -0.126, "structure_is_from": "the Materials Project"}, {"formula": "SrCu", "space_group": "P6_3/mmc", "share_of_atoms": 0.4, "formation_energy_eV_per_atom": -0.076, "structure_is_from": "the Materials Project"}, {"formula": "SrMg2", "space_group": "P6_3/mmc", "share_of_atoms": 0.15, "formation_energy_eV_per_atom": -0.111, "structure_is_from": "the Materials Project"}], "energy_above_that_mixture_meV_per_atom": 72}, "notes_on_the_results": {"notes": ["Another structure of this formula, one from Alexandria in space group R-3m, lies 18 meV per atom below the crystal. That structure has a formation energy of −0.050 eV per atom and 23.0 Å³ per atom, and is listed with 4 atoms in its primitive cell. On its own mesh of k-points, that structure's gap is zero in r²SCAN.", "No lower state came from starting with parallel spins. The first, coarse run had moments, which died in the relaxation."]}, "run_times": {"relaxation_and_ground_state": ["The learned potential PET-MAD, first guess at the structure, which DFT may not use (8 atoms): 7 s on 4 vCPUs (AMD EPYC).", "r²SCAN single point, 5 runs (8 atoms): from 16 s (480 k-points) to 28 s (48 k-points, spin-polarised) on 4 vCPUs, summing to 1.9 min.", "r²SCAN relaxation (8 atoms, 210 k-points, spin-polarised, 5 steps): 12 s on 16 vCPUs (AMD EPYC).", "r²SCAN single point with band energies (8 atoms, 240 k-points, bands at 220 k-points): 11 s on 16 vCPUs (Intel Xeon).", "Together these used 14 vCPU-minutes."]}}